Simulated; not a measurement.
{"material": "amorphous Al₂Mg₂O₅ on Si₃Ge", "family": "amorphous insulators on silicon, germanium and other cubic channels", "design": {"channel": "Si3Ge", "host": "Mg", "guest": "Al", "share": 0.5, "nitrogen": 0}, "what": "one periodic stack of amorphous Al₂Mg₂O₅ and Si₃Ge(001), with two interfaces", "formula": "Al32Mg32Ge24O96Si64", "method": "A stack is periodic, with two abrupt interfaces on Si₃Ge(001), and has no native oxide, interlayer, hydrogen or fixed charge. The insulator has just enough extra anions to take the electrons of the faces' cut bonds. The channel is an unstrained, ordered cell of eight atoms, and not a random alloy. The insulator was melted and quenched between the faces by the learned potential PET-MAD, with every mass set to 25 u, under restraints that keep the channel whole, its back bonds free of anions, the anions apart and the film unpolarised. Then r²SCAN relaxed it for up to about eight steps at one k-point, with the channel's inner planes held, and lined up the two sides by the potentials at their atoms. The insulator's edges are medians over 6 cells of the glass alone, which PET-MAD quenched and r²SCAN relaxed. They are from PBE0 with 1/ε∞ of exact exchange, in one snapshot of PET-MAD's zero-point and 300 K vibrations. The channel's edges are HSE06's at r²SCAN's lattice, with the valence edge raised as spin–orbit coupling raises r²SCAN's. The code is our DFT code, but for the channel's lattice and spin–orbit shift and the glass's ε∞, which are VASP's.", "check_against_measurements": {"summary": "This method failed its check, against internal photoemission from one group on 12 channels and photoemission from seven groups on silicon. Between channels, a change in the insulator's conduction edge over the channel's valence edge was 0.68 eV off (root mean square), where 0.5 was allowed and predicting no change gives 0.70. A change of insulator was 0.69 eV off for electrons, against 0.64, and 0.87 for holes, against 0.92. Without silica, both were about twice as far off as predicting no change. Against internal photoemission, the conduction edges of insulators other than silica lay 0.5 eV too low on silicon, on average, and 0.5 eV too high on germanium. Barriers for holes were 0.7 eV too high on average, and Al₂O₃'s and HfO₂'s on silicon 0.9 to 2.3 eV too high. Nine of the alloy channels weren't compared, SiGe among them. The channel's gap, which the barrier for electrons subtracts, is unchecked, as are the density, the permittivity and the bonds.", "properties": {}}, "caveats": ["The potential feels no long-range field, and it sets where the ions near the interface end up, and so the interface's dipole. Melting eight pairs again in r²SCAN moved their mean barriers by up to 0.7 eV, and the standard errors leave that out.", "A stack has a gap if r²SCAN gives it over 0.3 eV at its one k-point. The others are averaged in, and the mean is unsound if they are the majority.", "By our own rule, a cell is partly crystallised if its cations' strongest Bragg peak is over half a perfect crystal's. Glassy ones have 0.15 to 0.4 of it, and some lie between.", "The hybrid's gaps of these glasses can miss those of real films by about 2 eV either way. Silica's is 9.9 eV against a measured 8.9 (Afanas'ev and Stesmans, 2000)."], "against_photoemission": "This very pair wasn't compared. In the check's Al₂O₃ on Si, the insulator's conduction edge over the channel's valence edge is 1.37 eV below the median of 4 series of measurements (whose values span 0.6 eV), and the barrier for holes is 1.87 eV above the median of 6 series of measurements (whose values span 1.0 eV). In the check's Al₂Hf₂O₇ on Si, the insulator's conduction edge over the channel's valence edge is 0.76 eV below one group's measured value, and the barrier for holes is 1.77 eV above one group's measured value. In the check's AlLaO₃ on Si, the insulator's conduction edge over the channel's valence edge is within 0.1 eV of one group's measured value, and the barrier for holes is 0.36 eV above what follows from that group's gap of the insulator. In the check's MgO on Si, the insulator's conduction edge over the channel's valence edge is 0.80 eV below one group's measured value, and the barrier for holes is 0.31 eV above what follows from that group's gap of the insulator. This design may miss by another amount.", "this_stack": {"electron_barrier_ev": 1.485, "hole_barrier_ev": 4.193, "r2scan_gap_at_one_k_point_ev": 1.227}, "mean_of_all_stacks": {"electron_barrier_ev": 1.688, "hole_barrier_ev": 3.988, "percent_with_a_gap": 100.0}, "partly_crystallised": false, "strongest_bragg_peak_of_the_cations": 0.192, "mean_atom_of_the_channel_faces": {"bonds_to_insulator_anions": 2.062, "bonds_to_insulator_cations": 0.062, "bonds_along_the_face": 0.0, "share_with_under_four_bonds": 0.0}, "largest_force_left_ev_angstrom": 0.118, "quench_ps": 14.1, "structure_from_learned_potential": {"lattice_angstrom": [[10.99, 0.0, 0.0], [0.0, 10.99, 0.0], [0.0, 0.0, 32.112]], "sites_fractional": [["Si", 0.9976, 0.0318, 0.4265], ["Si", 0.2198, 0.22, 0.4329], ["Si", 0.0299, 0.5425, 0.4287], ["Si", 0.238, 0.7433, 0.4287], ["Si", 0.5334, 0.044, 0.4272], ["Si", 0.7443, 0.236, 0.4206], ["Si", 0.5203, 0.5264, 0.4314], ["Si", 0.74, 0.7163, 0.4295], ["Ge", 0.1264, 0.3777, 0.3909], ["Si", 0.3744, 0.1329, 0.3877], ["Ge", 0.1165, 0.8799, 0.3889], ["Si", 0.3794, 0.6327, 0.3877], ["Ge", 0.6181, 0.3795, 0.3866], ["Si", 0.8769, 0.1307, 0.3781], ["Ge", 0.6262, 0.8729, 0.3909], ["Si", 0.88, 0.6262, 0.3837], ["Si", 0.0054, 0.2584, 0.3416], ["Ge", 0.2509, 0.0004, 0.3441], ["Si", 0.0007, 0.7543, 0.3423], ["Ge", 0.2554, 0.5012, 0.3444], ["Si", 0.4966, 0.2532, 0.3427], ["Ge", 0.749, 0.9948, 0.3418], ["Si", 0.5013, 0.7537, 0.3437], ["Ge", 0.7516, 0.4984, 0.3421], ["Si", 0.1236, 0.1264, 0.2995], ["Si", 0.3764, 0.3736, 0.2995], ["Si", 0.1236, 0.6264, 0.2995], ["Si", 0.3764, 0.8736, 0.2995], ["Si", 0.6236, 0.1264, 0.2995], ["Si", 0.8764, 0.3736, 0.2995], ["Si", 0.6236, 0.6264, 0.2995], ["Si", 0.8764, 0.8736, 0.2995], ["Si", 0.9986, 0.0014, 0.2576], ["Si", 0.2514, 0.2486, 0.2576], ["Si", 0.9986, 0.5014, 0.2576], ["Si", 0.2514, 0.7486, 0.2576], ["Si", 0.4986, 0.0014, 0.2576], ["Si", 0.7514, 0.2486, 0.2576], ["Si", 0.4986, 0.5014, 0.2576], ["Si", 0.7514, 0.7486, 0.2576], ["Ge", 0.1236, 0.3736, 0.2148], ["Si", 0.3764, 0.1264, 0.2148], ["Ge", 0.1236, 0.8736, 0.2148], ["Si", 0.3764, 0.6264, 0.2148], ["Ge", 0.6236, 0.3736, 0.2148], ["Si", 0.8764, 0.1264, 0.2148], ["Ge", 0.6236, 0.8736, 0.2148], ["Si", 0.8764, 0.6264, 0.2148], ["Si", 0.9986, 0.2486, 0.1711], ["Ge", 0.2514, 0.0014, 0.1711], ["Si", 0.9986, 0.7486, 0.1711], ["Ge", 0.2514, 0.5014, 0.1711], ["Si", 0.4986, 0.2486, 0.1711], ["Ge", 0.7514, 0.0014, 0.1711], ["Si", 0.4986, 0.7486, 0.1711], ["Ge", 0.7514, 0.5014, 0.1711], ["Si", 0.1236, 0.1264, 0.1283], ["Si", 0.3764, 0.3736, 0.1283], ["Si", 0.1236, 0.6264, 0.1283], ["Si", 0.3764, 0.8736, 0.1283], ["Si", 0.6236, 0.1264, 0.1283], ["Si", 0.8764, 0.3736, 0.1283], ["Si", 0.6236, 0.6264, 0.1283], ["Si", 0.8764, 0.8736, 0.1283], ["Si", 0.9969, 0.9986, 0.0862], ["Si", 0.253, 0.2535, 0.0864], ["Si", 0.9971, 0.5038, 0.0846], ["Si", 0.2522, 0.7486, 0.0855], ["Si", 0.5001, 0.0001, 0.0869], ["Si", 0.7495, 0.2524, 0.084], ["Si", 0.5003, 0.4967, 0.0848], ["Si", 0.7589, 0.7461, 0.0861], ["Ge", 0.1247, 0.3755, 0.0421], ["Si", 0.3861, 0.1353, 0.0451], ["Ge", 0.1059, 0.8565, 0.0432], ["Si", 0.382, 0.6261, 0.0423], ["Ge", 0.6254, 0.3778, 0.0373], ["Si", 0.874, 0.123, 0.0426], ["Ge", 0.6295, 0.8727, 0.0458], ["Si", 0.8917, 0.6416, 0.0396], ["Si", 0.0183, 0.2258, 0.0028], ["Ge", 0.2321, 0.0155, 0.0123], ["Si", 0.0109, 0.7558, 0.9757], ["Ge", 0.2301, 0.5308, 0.9965], ["Si", 0.5213, 0.2262, 0.9955], ["Ge", 0.7319, 0.0113, 0.9963], ["Si", 0.53, 0.7317, 0.003], ["Ge", 0.7498, 0.5279, 0.9945], ["Al", 0.5585, 0.2684, 0.7496], ["O", 0.1403, 0.1064, 0.8153], ["Al", 0.3772, 0.6533, 0.6446], ["O", 0.3054, 0.3552, 0.6591], ["O", 0.033, 0.5754, 0.8085], ["Al", 0.9105, 0.5662, 0.9118], ["Mg", 0.0161, 0.6494, 0.5199], ["O", 0.0768, 0.0636, 0.5628], ["O", 0.6455, 0.3921, 0.6141], ["Al", 0.9116, 0.3716, 0.4925], ["Mg", 0.3231, 0.0988, 0.7236], ["Al", 0.6497, 0.6214, 0.8576], ["Al", 0.3805, 0.8951, 0.9343], ["O", 0.1253, 0.6545, 0.9738], ["Al", 0.1368, 0.6229, 0.6956], ["O", 0.964, 0.4015, 0.8855], ["O", 0.3248, 0.9315, 0.7472], ["O", 0.0479, 0.6356, 0.8887], ["Mg", 0.3291, 0.34, 0.9205], ["O", 0.1551, 0.8234, 0.588], ["Al", 0.937, 0.2804, 0.6422], ["O", 0.7019, 0.2186, 0.8826], ["O", 0.5206, 0.3535, 0.5417], ["O", 0.1428, 0.8074, 0.8255], ["O", 0.0247, 0.8334, 0.5147], ["O", 0.8019, 0.407, 0.5312], ["Al", 0.0386, 0.0847, 0.6154], ["O", 0.2446, 0.0032, 0.5173], ["O", 0.8008, 0.5863, 0.8725], ["Al", 0.3727, 0.9196, 0.4976], ["Mg", 0.2105, 0.6526, 0.5864], ["Mg", 0.6157, 0.0022, 0.5206], ["O", 0.9032, 0.6833, 0.5703], ["Mg", 0.8094, 0.0832, 0.9007], ["Mg", 0.4532, 0.3935, 0.8345], ["O", 0.3746, 0.798, 0.6685], ["Mg", 0.6274, 0.4801, 0.5183], ["O", 0.5801, 0.3275, 0.6997], ["O", 0.3155, 0.5088, 0.8006], ["Mg", 0.205, 0.6426, 0.917], ["Al", 0.8281, 0.1905, 0.7275], ["Mg", 0.8533, 0.2517, 0.5597], ["Al", 0.1127, 0.0175, 0.9337], ["O", 0.134, 0.6424, 0.4445], ["O", 0.3949, 0.8918, 0.8326], ["Mg", 0.5321, 0.1708, 0.9015], ["O", 0.5451, 0.4025, 0.7808], ["O", 0.2789, 0.4977, 0.9447], ["Mg", 0.2904, 0.2245, 0.6215], ["O", 0.8291, 0.297, 0.4554], ["Al", 0.5317, 0.8883, 0.8636], ["Al", 0.5856, 0.2726, 0.5811], ["Mg", 0.9948, 0.7993, 0.6235], ["O", 0.5739, 0.4837, 0.869], ["Al", 0.3611, 0.7915, 0.723], ["O", 0.0175, 0.9095, 0.737], ["O", 0.7622, 0.5625, 0.7263], ["O", 0.766, 0.5751, 0.6425], ["O", 0.9019, 0.8227, 0.8409], ["Mg", 0.8414, 0.5171, 0.5826], ["O", 0.4911, 0.8649, 0.5305], ["O", 0.0767, 0.9637, 0.6476], ["O", 0.7039, 0.2085, 0.7608], ["Mg", 0.7176, 0.4224, 0.6822], ["O", 0.2695, 0.9866, 0.9582], ["O", 0.7601, 0.8951, 0.5359], ["Al", 0.4731, 0.8157, 0.5816], ["Al", 0.1653, 0.4976, 0.7826], ["Al", 0.8793, 0.8776, 0.4972], ["O", 0.3328, 0.0744, 0.6626], ["Mg", 0.3718, 0.3584, 0.5123], ["Mg", 0.7863, 0.2074, 0.8165], ["O", 0.9473, 0.3841, 0.6017], ["O", 0.1109, 0.1146, 0.9855], ["O", 0.6231, 0.1268, 0.9803], ["O", 0.6231, 0.9519, 0.8249], ["O", 0.616, 0.7767, 0.6086], ["Al", 0.6235, 0.56, 0.6141], ["O", 0.2211, 0.6134, 0.6483], ["O", 0.184, 0.9916, 0.8832], ["O", 0.1334, 0.5479, 0.5486], ["O", 0.4598, 0.8124, 0.9697], ["Al", 0.8627, 0.9107, 0.7269], ["O", 0.9732, 0.51, 0.475], ["O", 0.9101, 0.0018, 0.4658], ["Al", 0.4737, 0.0554, 0.6355], ["O", 0.4597, 0.2653, 0.9523], ["O", 0.4893, 0.7195, 0.7422], ["Mg", 0.1594, 0.8558, 0.7663], ["O", 0.6367, 0.631, 0.8027], ["Mg", 0.1781, 0.3344, 0.6965], ["Mg", 0.0496, 0.0554, 0.7029], ["Al", 0.6941, 0.8598, 0.6488], ["Mg", 0.7304, 0.3985, 0.8864], ["O", 0.41, 0.9491, 0.6012], ["O", 0.6484, 0.1338, 0.4405], ["O", 0.0848, 0.2129, 0.6476], ["O", 0.5015, 0.5559, 0.6495], ["O", 0.6168, 0.7629, 0.883], ["O", 0.4832, 0.9858, 0.9046], ["Mg", 0.4687, 0.9886, 0.7869], ["Mg", 0.0995, 0.3874, 0.5664], ["O", 0.8482, 0.0518, 0.839], ["Al", 0.257, 0.8659, 0.8583], ["Al", 0.1641, 0.1698, 0.5253], ["O", 0.8897, 0.1499, 0.6109], ["Mg", 0.7553, 0.0411, 0.6023], ["O", 0.3045, 0.7838, 0.9025], ["Mg", 0.7142, 0.4776, 0.7817], ["O", 0.9902, 0.6752, 0.6758], ["Al", 0.7831, 0.9153, 0.8201], ["O", 0.1638, 0.184, 0.7305], ["O", 0.1364, 0.4867, 0.7266], ["O", 0.3068, 0.8063, 0.4676], ["Mg", 0.4674, 0.5754, 0.7778], ["Al", 0.97, 0.4335, 0.8303], ["O", 0.2561, 0.25, 0.4819], ["Al", 0.0269, 0.2727, 0.9131], ["O", 0.3844, 0.6873, 0.5903], ["O", 0.6749, 0.605, 0.5632], ["O", 0.9692, 0.2978, 0.9631], ["O", 0.2355, 0.2664, 0.5632], ["Mg", 0.6677, 0.7273, 0.7524], ["O", 0.643, 0.6594, 0.978], ["O", 0.8235, 0.3854, 0.8172], ["O", 0.6388, 0.6136, 0.4464], ["O", 0.1804, 0.2594, 0.9061], ["O", 0.8955, 0.6995, 0.9481], ["O", 0.7703, 0.8705, 0.7677], ["Al", 0.0874, 0.2093, 0.7795], ["O", 0.4011, 0.2552, 0.8678], ["O", 0.095, 0.3581, 0.8024], ["Mg", 0.4753, 0.3729, 0.6561], ["O", 0.9371, 0.1892, 0.7663], ["O", 0.7984, 0.4787, 0.9444], ["O", 0.1088, 0.1222, 0.4433], ["O", 0.9894, 0.1095, 0.9071], ["O", 0.625, 0.0034, 0.6454], ["O", 0.4827, 0.0185, 0.4746], ["O", 0.0441, 0.8791, 0.9506], ["O", 0.4726, 0.4728, 0.4752], ["O", 0.7626, 0.955, 0.9449], ["O", 0.6834, 0.1521, 0.5607], ["Al", 0.7605, 0.7626, 0.5722], ["Al", 0.8354, 0.6449, 0.6864], ["Mg", 0.2473, 0.1601, 0.8612], ["O", 0.217, 0.7183, 0.7307], ["Mg", 0.7317, 0.7765, 0.9327], ["Mg", 0.0227, 0.0078, 0.8482], ["O", 0.8545, 0.3045, 0.6873], ["O", 0.7666, 0.7968, 0.6934], ["O", 0.8236, 0.8726, 0.6152], ["O", 0.8563, 0.0522, 0.7006], ["Al", 0.0164, 0.711, 0.8411], ["O", 0.4564, 0.1484, 0.7582], ["Al", 0.1288, 0.9174, 0.5444], ["O", 0.4789, 0.2053, 0.615], ["O", 0.0138, 0.2742, 0.522], ["O", 0.8201, 0.7549, 0.4694], ["Mg", 0.2612, 0.9139, 0.637]]}, "structure_after_r2scan": {"lattice_angstrom": [[10.99, 0.0, 0.0], [0.0, 10.99, 0.0], [0.0, 0.0, 32.112]], "sites_fractional": [["Si", 0.9955, 0.0261, 0.4263], ["Si", 0.2174, 0.2133, 0.4335], ["Si", 0.0282, 0.5366, 0.429], ["Si", 0.2355, 0.7386, 0.4291], ["Si", 0.5312, 0.0393, 0.4284], ["Si", 0.7428, 0.2321, 0.4209], ["Si", 0.5236, 0.5242, 0.4302], ["Si", 0.7444, 0.7127, 0.4285], ["Ge", 0.1256, 0.3733, 0.3915], ["Si", 0.3739, 0.129, 0.3884], ["Ge", 0.1147, 0.8754, 0.3891], ["Si", 0.379, 0.6308, 0.3882], ["Ge", 0.6194, 0.3766, 0.3862], ["Si", 0.8762, 0.1286, 0.3785], ["Ge", 0.6274, 0.8713, 0.3918], ["Si", 0.8819, 0.6229, 0.3829], ["Si", 0.0041, 0.2564, 0.3415], ["Ge", 0.2492, 0.9987, 0.344], ["Si", 0.0001, 0.7525, 0.3416], ["Ge", 0.2547, 0.4999, 0.3445], ["Si", 0.4953, 0.2511, 0.3426], ["Ge", 0.7478, 0.994, 0.3417], ["Si", 0.501, 0.7527, 0.3439], ["Ge", 0.7515, 0.4976, 0.3415], ["Si", 0.1236, 0.1264, 0.2995], ["Si", 0.3764, 0.3736, 0.2995], ["Si", 0.1236, 0.6264, 0.2995], ["Si", 0.3764, 0.8736, 0.2995], ["Si", 0.6236, 0.1264, 0.2995], ["Si", 0.8764, 0.3736, 0.2995], ["Si", 0.6236, 0.6264, 0.2995], ["Si", 0.8764, 0.8736, 0.2995], ["Si", 0.9986, 0.0014, 0.2576], ["Si", 0.2514, 0.2486, 0.2576], ["Si", 0.9986, 0.5014, 0.2576], ["Si", 0.2514, 0.7486, 0.2576], ["Si", 0.4986, 0.0014, 0.2576], ["Si", 0.7514, 0.2486, 0.2576], ["Si", 0.4986, 0.5014, 0.2576], ["Si", 0.7514, 0.7486, 0.2576], ["Ge", 0.1236, 0.3736, 0.2148], ["Si", 0.3764, 0.1264, 0.2148], ["Ge", 0.1236, 0.8736, 0.2148], ["Si", 0.3764, 0.6264, 0.2148], ["Ge", 0.6236, 0.3736, 0.2148], ["Si", 0.8764, 0.1264, 0.2148], ["Ge", 0.6236, 0.8736, 0.2148], ["Si", 0.8764, 0.6264, 0.2148], ["Si", 0.9986, 0.2486, 0.1711], ["Ge", 0.2514, 0.0014, 0.1711], ["Si", 0.9986, 0.7486, 0.1711], ["Ge", 0.2514, 0.5014, 0.1711], ["Si", 0.4986, 0.2486, 0.1711], ["Ge", 0.7514, 0.0014, 0.1711], ["Si", 0.4986, 0.7486, 0.1711], ["Ge", 0.7514, 0.5014, 0.1711], ["Si", 0.1236, 0.1264, 0.1283], ["Si", 0.3764, 0.3736, 0.1283], ["Si", 0.1236, 0.6264, 0.1283], ["Si", 0.3764, 0.8736, 0.1283], ["Si", 0.6236, 0.1264, 0.1283], ["Si", 0.8764, 0.3736, 0.1283], ["Si", 0.6236, 0.6264, 0.1283], ["Si", 0.8764, 0.8736, 0.1283], ["Si", 0.9978, 0.9976, 0.0867], ["Si", 0.2521, 0.2541, 0.0866], ["Si", 0.9956, 0.5051, 0.0845], ["Si", 0.2502, 0.7508, 0.0865], ["Si", 0.498, 0.0009, 0.0873], ["Si", 0.7473, 0.2521, 0.0844], ["Si", 0.498, 0.4962, 0.085], ["Si", 0.757, 0.7471, 0.0862], ["Ge", 0.1198, 0.3718, 0.0424], ["Si", 0.3802, 0.1318, 0.045], ["Ge", 0.1042, 0.8545, 0.0435], ["Si", 0.3739, 0.6236, 0.0435], ["Ge", 0.6192, 0.374, 0.0376], ["Si", 0.8686, 0.1183, 0.0438], ["Ge", 0.6228, 0.8696, 0.0464], ["Si", 0.885, 0.6402, 0.0385], ["Si", 0.0098, 0.2223, 0.0041], ["Ge", 0.2246, 0.0133, 0.0131], ["Si", 0.995, 0.7442, 0.9794], ["Ge", 0.2224, 0.5263, 0.9978], ["Si", 0.5148, 0.2222, 0.9971], ["Ge", 0.7252, 0.0068, 0.9976], ["Si", 0.52, 0.7288, 0.0043], ["Ge", 0.7402, 0.524, 0.996], ["Al", 0.5505, 0.255, 0.7507], ["O", 0.1211, 0.1003, 0.8174], ["Al", 0.3656, 0.6406, 0.6449], ["O", 0.2982, 0.3462, 0.6593], ["O", 0.0182, 0.5656, 0.8092], ["Al", 0.8962, 0.5589, 0.9122], ["Mg", 0.0046, 0.644, 0.5199], ["O", 0.0725, 0.0558, 0.5659], ["O", 0.6297, 0.3791, 0.6152], ["Al", 0.9107, 0.3627, 0.4935], ["Mg", 0.3193, 0.0858, 0.7242], ["Al", 0.6342, 0.6113, 0.8584], ["Al", 0.3671, 0.8874, 0.9353], ["O", 0.113, 0.6447, 0.9753], ["Al", 0.1239, 0.6113, 0.6958], ["O", 0.9494, 0.3931, 0.8865], ["O", 0.3139, 0.9184, 0.7482], ["O", 0.0339, 0.6276, 0.8892], ["Mg", 0.3161, 0.3313, 0.9225], ["O", 0.1446, 0.8156, 0.5899], ["Al", 0.9298, 0.276, 0.6438], ["O", 0.6839, 0.2111, 0.8839], ["O", 0.5208, 0.3335, 0.5401], ["O", 0.1328, 0.7949, 0.8255], ["O", 0.0206, 0.8274, 0.516], ["O", 0.8024, 0.3966, 0.5329], ["Al", 0.0326, 0.0775, 0.6185], ["O", 0.2388, 0.9983, 0.5188], ["O", 0.7854, 0.5763, 0.873], ["Al", 0.3678, 0.9159, 0.4984], ["Mg", 0.1969, 0.644, 0.5873], ["Mg", 0.6125, 0.99, 0.5246], ["O", 0.8942, 0.6791, 0.5725], ["Mg", 0.7944, 0.0758, 0.9023], ["Mg", 0.4377, 0.382, 0.8356], ["O", 0.3624, 0.7844, 0.6695], ["Mg", 0.6291, 0.4635, 0.5194], ["O", 0.568, 0.3159, 0.7011], ["O", 0.3011, 0.4943, 0.8013], ["Mg", 0.1901, 0.6346, 0.9184], ["Al", 0.8129, 0.1773, 0.7255], ["Mg", 0.8495, 0.2374, 0.5601], ["Al", 0.0959, 0.0061, 0.9361], ["O", 0.1326, 0.6361, 0.4449], ["O", 0.3811, 0.8844, 0.8346], ["Mg", 0.5154, 0.161, 0.9033], ["O", 0.5334, 0.3874, 0.7825], ["O", 0.2691, 0.4913, 0.9458], ["Mg", 0.2838, 0.2141, 0.6226], ["O", 0.8236, 0.289, 0.4575], ["Al", 0.5188, 0.8794, 0.8648], ["Al", 0.5769, 0.2571, 0.5822], ["Mg", 0.9804, 0.7934, 0.624], ["O", 0.5576, 0.4743, 0.8704], ["Al", 0.3476, 0.7781, 0.7238], ["O", 0.0006, 0.9028, 0.7374], ["O", 0.7486, 0.5501, 0.7274], ["O", 0.7555, 0.561, 0.6433], ["O", 0.8932, 0.8195, 0.8414], ["Mg", 0.8392, 0.5106, 0.5838], ["O", 0.4826, 0.8581, 0.5319], ["O", 0.0645, 0.9553, 0.6505], ["O", 0.6994, 0.2011, 0.7627], ["Mg", 0.7028, 0.4131, 0.6826], ["O", 0.2557, 0.9791, 0.9587], ["O", 0.7529, 0.8779, 0.5332], ["Al", 0.4603, 0.8033, 0.582], ["Al", 0.15, 0.4863, 0.783], ["Al", 0.8767, 0.8691, 0.4967], ["O", 0.3203, 0.0627, 0.6635], ["Mg", 0.3807, 0.3483, 0.507], ["Mg", 0.7511, 0.2004, 0.8226], ["O", 0.9443, 0.3784, 0.6037], ["O", 0.101, 0.11, 0.9866], ["O", 0.6185, 0.1245, 0.9819], ["O", 0.6115, 0.9415, 0.8262], ["O", 0.6043, 0.7638, 0.6079], ["Al", 0.6146, 0.5477, 0.6141], ["O", 0.2091, 0.6016, 0.6488], ["O", 0.1646, 0.9797, 0.8846], ["O", 0.1161, 0.5411, 0.5499], ["O", 0.4515, 0.81, 0.9708], ["Al", 0.8461, 0.8997, 0.7258], ["O", 0.9694, 0.5014, 0.4749], ["O", 0.9075, 0.9937, 0.4653], ["Al", 0.4584, 0.04, 0.6359], ["O", 0.4508, 0.2593, 0.9536], ["O", 0.4753, 0.7056, 0.7434], ["Mg", 0.1436, 0.8454, 0.7658], ["O", 0.6221, 0.6181, 0.8035], ["Mg", 0.173, 0.3228, 0.6974], ["Mg", 0.0346, 0.0579, 0.7073], ["Al", 0.678, 0.8443, 0.6491], ["Mg", 0.712, 0.393, 0.8904], ["O", 0.3944, 0.934, 0.6023], ["O", 0.6441, 0.1324, 0.4404], ["O", 0.0732, 0.2042, 0.6531], ["O", 0.4925, 0.5461, 0.6497], ["O", 0.6022, 0.7528, 0.8842], ["O", 0.4701, 0.9779, 0.9055], ["Mg", 0.4564, 0.9733, 0.7878], ["Mg", 0.0943, 0.3791, 0.5675], ["O", 0.832, 0.0475, 0.8393], ["Al", 0.2419, 0.8566, 0.8595], ["Al", 0.1597, 0.162, 0.5273], ["O", 0.8865, 0.1456, 0.6125], ["Mg", 0.7463, 0.0458, 0.6167], ["O", 0.2903, 0.7759, 0.904], ["Mg", 0.7019, 0.4654, 0.7825], ["O", 0.977, 0.6631, 0.6769], ["Al", 0.7716, 0.9083, 0.8198], ["O", 0.1733, 0.1795, 0.7339], ["O", 0.1248, 0.4755, 0.727], ["O", 0.3015, 0.8026, 0.4683], ["Mg", 0.4539, 0.5605, 0.7781], ["Al", 0.9547, 0.4233, 0.831], ["O", 0.2538, 0.2425, 0.4829], ["Al", 0.0129, 0.2653, 0.9144], ["O", 0.3719, 0.6746, 0.5905], ["O", 0.669, 0.5909, 0.5636], ["O", 0.959, 0.2937, 0.9645], ["O", 0.2258, 0.2557, 0.5662], ["Mg", 0.6539, 0.7145, 0.7529], ["O", 0.6323, 0.6549, 0.9796], ["O", 0.8102, 0.3714, 0.8178], ["O", 0.6404, 0.613, 0.4443], ["O", 0.1666, 0.2518, 0.9077], ["O", 0.8822, 0.6909, 0.9483], ["O", 0.7571, 0.8585, 0.768], ["Al", 0.0807, 0.2005, 0.7788], ["O", 0.3859, 0.2442, 0.8693], ["O", 0.0769, 0.3478, 0.8024], ["Mg", 0.4673, 0.3615, 0.656], ["O", 0.9474, 0.1671, 0.7527], ["O", 0.7842, 0.4722, 0.9456], ["O", 0.1067, 0.1157, 0.4435], ["O", 0.9736, 0.102, 0.9093], ["O", 0.6045, 0.9858, 0.6498], ["O", 0.4811, 0.0132, 0.476], ["O", 0.0263, 0.8711, 0.9549], ["O", 0.4812, 0.4671, 0.4746], ["O", 0.7494, 0.9486, 0.9458], ["O", 0.6789, 0.136, 0.5663], ["Al", 0.7506, 0.756, 0.5722], ["Al", 0.8231, 0.6314, 0.6873], ["Mg", 0.2303, 0.1505, 0.8631], ["O", 0.2021, 0.7076, 0.7311], ["Mg", 0.7186, 0.7695, 0.9342], ["Mg", 0.0052, 0.0008, 0.8496], ["O", 0.8348, 0.2936, 0.6861], ["O", 0.752, 0.7814, 0.6934], ["O", 0.8074, 0.8682, 0.6162], ["O", 0.826, 0.0368, 0.6977], ["Al", 0.0043, 0.7028, 0.8413], ["O", 0.4537, 0.1317, 0.7595], ["Al", 0.1232, 0.9111, 0.5462], ["O", 0.4692, 0.1897, 0.6154], ["O", 0.0112, 0.2635, 0.5227], ["O", 0.8287, 0.7425, 0.4686], ["Mg", 0.2466, 0.9016, 0.6387]]}, "definitions": "The barrier for holes is the channel's valence edge less the insulator's, and that for electrons is the insulator's conduction edge less the channel's. By our own rule, the glass's valence edge passes over one filled level for every 20 anions, which in oxides usually puts it 0.2 to 0.7 eV under the highest, and with nitrogen can put it further. Its conduction edge passes over up to as many empty levels that are spread over fewer than ten atoms.", "run_times": ["r²SCAN and HSE06 on the channel's crystal in our DFT code (8 atoms): 120 s on 16 vCPUs (Intel Xeon).", "melt, quench and vibrations of the glass with PET-MAD, 6 runs (126 atoms): 1,269 to 2,663 s each on 4 vCPUs (AMD EPYC, Intel Xeon).", "r²SCAN relaxation of the glass in our DFT code, 6 runs (126 atoms): 90 to 244 s each on 16 vCPUs (AMD EPYC, Intel Xeon).", "levels of the glass in our DFT code, once with HSE06 and twice with dielectric-dependent PBE0, 6 runs (126 atoms): 185 to 324 s each on 16 vCPUs (AMD EPYC).", "melt and quench of the insulator on the channel with PET-MAD, 10 runs (248 atoms): 538 to 3,860 s each on 16 vCPUs (AMD EPYC, Intel Xeon).", "r²SCAN relaxation of the stack in our DFT code, 10 runs (248 atoms): 122 to 525 s each on 16 vCPUs (AMD EPYC, Intel Xeon)."]}